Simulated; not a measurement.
{"material": "amorphous Si₇₄Li₂₀Ca₆ oxide", "nominal_atomic_percent": {"Ca": 2.27, "Li": 7.58, "O": 62.12, "Si": 28.03}, "how_its_cells_were_made": "The learned potential PET-MAD-S 1.6 cooled 6 melts of about 100 atoms (starting temperature 4100 to 4500 K) at 110 to 120 K/ps, with its pressure corrected to DFT's, to 45% of their starting temperature, and then to 300 K in a few ps. VASP, in r²SCAN+rVV10 without spin, then relaxed each glass's atoms and volume at 0 K. Springs kept the hot anions from pairing. So fast a quench leaves more disorder than a real glass has, and the composition may really crystallise or unmix.", "cell": "Number 4 of 6. One cell's values scatter about the glass's.", "atoms_in_the_cell": {"Ca": 2, "Li": 8, "O": 62, "Si": 28}, "structure": {"method": "A learned potential's quench, last relaxed in r²SCAN+rVV10 by our DFT code.", "cubic_cell_side_angstrom": 11.128, "positions_angstrom": {"Ca": [[2.67, 0.1, 5.25], [8.84, 8.4, 4.96]], "Li": [[5.27, 5.79, 0.22], [3.4, 8.19, 6.36], [3.92, 4.96, 2.61], [6.24, 9.27, 3.91], [2.34, 1.65, 7.65], [5.93, 7.46, 5.69], [9.48, 8.66, 8.11], [0.36, 11.07, 8.92]], "O": [[3.46, 9.05, 8.82], [7.78, 9.31, 10.78], [6.92, 5.1, 2.42], [5.05, 7.26, 9.99], [3.34, 1.84, 0.54], [11.03, 5.5, 10.37], [7.58, 1.03, 1.03], [3.39, 0.52, 9.26], [2.74, 7.9, 11.12], [3.29, 4.28, 7.45], [9.35, 0.94, 4.67], [5.54, 2.34, 1.88], [9.24, 7.28, 6.8], [7.8, 3.1, 10.33], [2.74, 6.49, 8.95], [6.84, 9.21, 5.71], [1.92, 9.27, 6.12], [1.18, 0.34, 7.22], [10.95, 3.14, 9.22], [7.47, 5.24, 6.62], [7.16, 9.63, 2.34], [8.16, 2.92, 2.61], [9.21, 4.72, 1.0], [6.63, 3.06, 7.94], [7.01, 7.29, 1.18], [5.97, 5.02, 9.52], [7.26, 0.55, 6.35], [7.42, 9.72, 8.18], [4.23, 4.38, 0.91], [1.17, 1.2, 10.32], [2.57, 10.47, 0.38], [10.52, 10.02, 5.75], [2.62, 6.68, 3.62], [5.37, 3.88, 5.78], [3.07, 4.38, 4.78], [0.6, 5.39, 4.58], [3.42, 2.03, 6.12], [0.84, 5.12, 7.9], [0.34, 3.35, 0.66], [5.31, 2.63, 10.29], [0.88, 0.51, 4.11], [6.87, 1.07, 3.78], [7.73, 0.6, 9.63], [5.14, 6.82, 7.4], [4.45, 8.38, 4.68], [5.51, 10.31, 9.93], [10.61, 7.53, 3.49], [9.38, 8.37, 1.34], [0.0, 9.39, 8.23], [0.34, 5.64, 1.93], [5.06, 10.56, 7.34], [9.37, 5.15, 3.52], [10.09, 10.0, 3.24], [0.81, 8.89, 1.56], [7.49, 6.87, 8.69], [7.11, 7.27, 3.97], [3.31, 8.89, 2.35], [9.38, 5.06, 8.34], [9.83, 1.46, 10.91], [2.39, 6.43, 6.28], [7.8, 2.9, 5.53], [4.89, 6.72, 2.59]], "Si": [[10.55, 8.75, 2.35], [0.68, 9.94, 6.88], [7.86, 1.34, 5.07], [0.02, 2.31, 10.59], [6.83, 3.76, 6.48], [3.49, 7.69, 9.71], [6.44, 3.47, 9.48], [5.9, 6.51, 8.75], [3.84, 7.74, 3.37], [8.22, 1.6, 10.79], [8.45, 6.15, 7.56], [6.64, 10.28, 6.84], [7.12, 10.24, 9.69], [7.78, 8.76, 1.2], [3.81, 3.55, 6.04], [4.36, 10.4, 8.8], [10.79, 5.91, 3.38], [10.8, 4.84, 0.7], [10.82, 4.74, 8.94], [8.4, 4.48, 2.4], [10.6, 11.04, 4.44], [2.16, 5.72, 4.84], [6.55, 6.68, 2.63], [4.61, 2.87, 0.63], [7.0, 1.8, 2.33], [2.37, 5.59, 7.69], [2.34, 9.03, 1.07], [2.68, 0.73, 10.74]]}}, "density": {"method": "The volume that VASP's r²SCAN+rVV10 gave after the learned potential's quench.", "known_error": "It was 4% from the measured density (root mean square) in 45 oxide glasses and dense films.", "g_per_cm3": 2.31}, "thermal_conductivity": {"method": "Calculated by the harmonic theory of Allen and Feldman, in r²SCAN+rVV10 without spin, by our plane-wave PAW DFT code. That relaxed the cell's atoms again at its volume, to 0.003 eV/Å, and found its force constants by perturbation theory, at 500 eV and Γ. They were interpolated to 4×4×4 wavevectors, with the long-ranged forces of the Born charges. A mode's diffusivity sums its couplings to the others by the heat flux, and we gave that sum's delta function a Gaussian's standard deviation of 1.4 meV, which is four spacings of the lower half of the modes. The modes have Bose–Einstein statistics, and the structure is frozen at every temperature. Anharmonicity, the long free paths of sound waves, any electrons' heat and a film's interfaces are left out.", "known_error": "It usually reads low, and it failed its check on films. For about 55 bulk oxide glasses at room temperature, it gave a median 0.8 of the measured value, and 0.65 to 1.1 for eight in ten. About a quarter of those were measured as diffusivities, which we multiplied by our own heat capacities. For 19 oxide and nitride films the median was 0.8 too, but that range was 0.5 to 1.6, and it predicted the changes between one laboratory's films no better than assuming none. In–Zn and In–Ga–Zn oxides read 0.45 to 0.75, and no oxide of Hf or Zr could be checked. Other temperatures are nearly unchecked, and the cold values can be much lower still, as Si₃N₄'s was at 100 K.", "at_300_k_w_per_m_k": 0.945, "along_x_y_and_z_at_300_k_w_per_m_k": [1.07, 0.887, 0.872], "by_temperature_w_per_m_k": {"100 K": 0.478, "150 K": 0.66, "200 K": 0.787, "250 K": 0.877, "300 K": 0.945, "400 K": 1.04, "500 K": 1.09, "600 K": 1.13}}, "dielectric_response": {"method": "Perturbation theory in r²SCAN+rVV10 by our DFT code, on a shifted 2×2×2 mesh, with the ions' part from the harmonic modes at Γ. One soft mode can dominate that part in a cell.", "known_error": "These weren't themselves checked against measurements. In 356 oxide cells both constants were a median 2% above those of a method in VASP, whose static constant erred by about 25% against measured oxides. That one was 1.6 to 1.8 times too high for five of nine films with much La or Zr, and only 0.4 to 0.6 of the four highest measured constants, those of Nb₂O₅, SrTa₂O₆, LaLuO₃ and a bismuth borate.", "electronic_dielectric_constant": 2.27, "static_dielectric_constant": 5.09, "mean_born_charges_e": {"Ca": 2.26, "Li": 1.04, "O": -1.63, "Si": 3.14}}, "run_times": ["r²SCAN+rVV10 relaxation, perturbation theory with a field and Allen–Feldman sums in our DFT code (100 atoms): 433 s on 16 vCPUs (AMD EPYC)."]}